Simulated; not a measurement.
{"formula": "SrMnTeO6", "space_group": "P312", "property": "magnetic ground state among collinear orders", "method": {"name": "r²SCAN+U (U = 1.7 eV on Mn)", "program": "dft", "known_error": "On oxides and halides with a U in our tests, it told rightly whether a magnet has a net moment or is an antiferromagnet in 158 of 184, missed measured ordered moments by 0.3 μB on average, and gave an order to 10 of 11 that really have none. Its competing phases and elements may have used one too. Put on one zero, their energies agreed within 0.13 meV per atom in nine of ten, but about one magnetic run in fifty ended in another state."}, "notes": ["The moments are spins alone, and a site's is that within a sphere whose radius is about 0.4 of its atom's shortest bond.", "The values with spin–orbit coupling rest on a further run, with no atom moved and the spins started along c. All the others leave it out.", "In our tests on oxides, the gap in r²SCAN with a U missed measured ones by 0.5 eV on average, and was about as often too wide as too narrow."], "caution": "Some of these results are doubtful; see the notes after them.", "values": {"magnetic_order": "antiferromagnetic", "kind_of_order_is_decided_in_this_method": true, "net_moment_μB_per_formula_unit": 0.0, "site_moments_μB": {"Mn": [2.62, -2.62]}, "with_spin_orbit": {"sizes_of_spin_moments_μB": {"Mn": 2.62}}, "without_it_on_the_same_k_points": {"sizes_of_spin_moments_μB": {"Mn": 2.62}}, "list_of_orders": [{"order": "the ground state's order (spins opposed in 2/3 of the Mn–Mn pairs at 5.08 Å and half at 5.42 Å)", "energy_meV_per_magnetic_atom": -0.9}, {"order": "spins opposed in 2/3 of the Mn–Mn pairs at 5.08 Å and none at 5.42 Å", "energy_meV_per_magnetic_atom": -0.8}, {"order": "spins opposed in 2/3 of the Mn–Mn pairs at 5.08 Å and all at 5.42 Å", "energy_meV_per_magnetic_atom": -0.8}, {"order": "spins opposed in none of the Mn–Mn pairs at 5.08 Å and all at 5.42 Å", "energy_meV_per_magnetic_atom": -0.1}, {"order": "parallel spins", "energy_meV_per_magnetic_atom": 0}]}, "structure": {"cell": {"a": 5.084, "c": 5.42}, "sites": [["Sr", "1a", 0, 0, 0], ["Mn", "1d", "1/3", "2/3", 0.5], ["Te", "1f", "2/3", "1/3", 0.5], ["O", "6l", 0.0029, 0.3803, 0.6977]], "relaxed_in": "r²SCAN+U (U = 1.7 eV on Mn)", "starting_structure": "a calculated one from the Alexandria database"}, "ground_state": {"method": "r²SCAN+U", "program": "dft", "energy_above_hull_meV_per_atom": 0}, "notes_on_the_results": {"notes": ["By their coarse meshes of k-points, the list's energies can be several meV off.", "The lowest orders that were compared lie within 1 meV per magnetic atom of each other, so in this method the crystal would order only below about 10 K, if at all, unless other pairs of spins couple more strongly.", "Spins are opposed in 2/3 of the Mn–Mn pairs at 5.08 Å and in half at 5.42 Å.", "This is the lowest state found from six collinear starts. The list's distances and energies, per Mn, are from rougher runs with fewer k-points, on the structure relaxed from parallel spins. With the full k-points, and relaxed only where that promised a gain, this state lies 0.8 meV per Mn below parallel spins. Relaxing this order promised next to no gain, so its structure is the one to which the parallel start relaxed. The list leaves out the state without moments, which lies at +3268."]}}